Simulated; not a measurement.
{"formula": "Ga2O3", "space_group": "C2/m", "property": "relaxed structure and ground state", "method": {"name": "PBEsol", "program": "VASP 6.6.1", "in_general": "The crystal is relaxed with density functional theory in VASP, a plane-wave PAW code, using PBEsol, a GGA functional, with spin. DFT starts from a learned potential's guess (PET-MAD or PET-OMat) where that lies near the starting structure, and from the starting structure too where the guess goes far. A few collinear magnetic orders are tried wherever a moment survives, and the relaxation keeps the starting symmetry unless such an order lowers it. All this is at 0 K, for perfectly ordered crystals, without zero-point energy, spin–orbit coupling, a Hubbard U or long-range dispersion forces. VASP gives the energies, forces and stresses, and our own optimiser moves the atoms and the cell, with the stress corrected for the finite cutoff."}, "structure": {"cell": {"a": 12.294, "b": 3.052, "c": 5.819, "beta": 103.76}, "sites": [["Ga", "4i", 0.0906, 0, 0.2952], ["Ga", "4i", 0.3413, 0, 0.1856], ["O", "4i", 0.1653, 0, 0.6096], ["O", "4i", 0.1732, 0, 0.0627], ["O", "4i", 0.4962, 0, 0.756]], "relaxed_in": "PBEsol", "starting_structure": "a measured one from the Crystallography Open Database", "before_relaxation": {"space_group": "C2/m", "cell": {"a": 12.214, "b": 3.037, "c": 5.798, "beta": 103.83}, "sites": [["Ga", "4i", 0.0905, 0, 0.2946], ["Ga", "4i", 0.3413, 0, 0.186], ["O", "4i", 0.1645, 0, 0.6098], ["O", "4i", 0.1733, 0, 0.0632], ["O", "4i", 0.4959, 0, 0.7566]]}}, "values": {"volume_Å3_per_atom": 10.6, "density_g_per_cm3": 5.87, "formation_energy_eV_per_atom": -1.924, "band_gap_eV": 2.18, "least_direct_gap_eV": 2.21, "magnetic_order": "none"}, "measured": ["Measured at 273 K: a = 12.214 Å, b = 3.037 Å, c = 5.798 Å and β = 103.83° (Åhman et al., Acta Crystallographica C, 1996; COD 2004987). The relaxed volume is 1.6% larger. In the measured cell, the relaxed fractional coordinates put every atom within 0.01 Å of its measured place."], "notes_on_the_results": {"notes": ["Relaxed Ga₂O₃: space group C2/m, 10 atoms in the primitive cell, 10.60 Å³ per atom, 5.87 g/cm³", "Neighbours: Ga1 has 4 O (1 at 1.84, 2 at 1.85 and 1 at 1.88 Å) [GaO₄ tetrahedron, angles 106 to 119°]. Ga2 has 6 O (3 at 1.95, 1 at 2.02 and 2 at 2.08 Å) [GaO₆ octahedron, angles 81 to 103°]. O1 has 3 Ga (1 at 1.84 and 2 at 1.95 Å). O2 has 4 Ga (1 at 1.88, 1 at 2.02 and 2 at 2.08 Å). O3 has 3 Ga (2 at 1.85 and 1 at 1.95 Å). The shortest Ga–Ga distance is 3.05 Å.", "Formation energy: −1.924 eV per atom, from α-Ga (space group Cmce) and O₂ molecules.", "Magnetism: no moments survive from a start with parallel spins.", "Band gap (PBEsol): 2.18 eV, indirect, from a point near k = (1, 0.1, −0.5) to Γ. The least direct gap is 2.21 eV, at Γ. Here k is in the reciprocal axes of the conventional cell."]}, "run_times": {"this_calculation": ["VASP, PBEsol single point, 2 runs (10 atoms): 25 s (60 k-points, spin-polarised, light settings) and 32 s (200 k-points) on 16 vCPUs (AMD EPYC).", "The learned potential PET-OMat, finite-difference Hessian to precondition DFT's relaxation (10 atoms): 11 s on 4 vCPUs (AMD EPYC).", "VASP, PBEsol relaxation (10 atoms, 60 k-points, 3 steps): 39 s on 16 vCPUs (AMD EPYC).", "VASP, PBEsol single point with band energies (10 atoms, 96 k-points, bands at 227 k-points): 72 s on 16 vCPUs (AMD EPYC).", "Together these used 46 vCPU-minutes."]}}